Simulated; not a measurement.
{"formula": "HgAuO2", "space_group": "P-1", "property": "refractive index and optical absorption", "method": {"name": "r²SCAN by independent particles, moved to HSE06's gap, without excitons, local fields, phonons or spin–orbit coupling", "program": "dft", "known_error": "In our tests on 54 crystals with direct gaps over 1.2 eV, it missed the refractive index measured below the gap by 3% on average, while Abbe numbers were about a quarter too high, and absorption near the edge was often only half the measured."}, "notes": ["If p, d or f levels of Hg and Au form a band edge, spin–orbit coupling mixes them, which can brighten a weak or forbidden transition, though not one that parity forbids, and can shrink the spread between polarisations.", "The onsets share the error of HSE06's gap. In our one test on a compound with trivalent Cu, Ag or Au, the mixed-valent AgO, HSE06's gap was a few tenths of an eV narrower than the measured one, though it often overstates other metals' gaps between d levels."], "caution": "Some of these results are doubtful; see the notes after them.", "values": {"refractive_index_at_long_wavelengths": 2.69, "electronic_permittivity": 7.24, "refractive_index_at_589_nm": 3.13, "refractive_index_at_589_nm_by_polarisation": {"at 37° from a": 2.72, "at 38° from b": 3.2, "nearly perpendicular to the ab plane": 3.43}, "birefringence_at_long_wavelengths": 0.355, "birefringence_at_589_nm": 0.704, "abbe_number": null, "onset_of_direct_absorption_at_1_per_μm_eV": 1.98, "onset_above_band_gap_eV": 0.65, "onset_of_direct_absorption_at_10_per_μm_eV": 2.54, "direct_absorption_at_589_nm_per_μm": 4.1, "efficiency_of_an_ideal_solar_cell_0.5_μm_thick_by_direct_absorption_percent": 14.2}, "structure": {"cell": {"a": 3.931, "b": 5.806, "c": 5.989, "alpha": 68.39, "beta": 73.15, "gamma": 90.28}, "sites": [["Hg", "2i", 0.2297, 0.7552, 0.4544], ["Au", "1a", 0, 0, 0], ["Au", "1e", 0.5, 0.5, 0], ["O", "2i", 0.2971, 0.2214, 0.3391], ["O", "2i", 0.3263, 0.3263, 0.8106]], "relaxed_in": "r²SCAN", "starting_structure": "a calculated one from the Alexandria database"}, "ground_state": {"method": "r²SCAN", "program": "dft", "energy_above_hull_meV_per_atom": 55, "magnetic_order": "none"}, "notes_on_the_results": {"notes": ["Every transition is moved up by 0.85 eV, which makes the least direct gap 1.79 eV, as in HSE06. The band gap in HSE06 is 1.33 eV, and without phonons nothing is absorbed between the two.", "The transition across r²SCAN's least direct gap, at Γ, is forbidden or nearly so: its Kane energy 2|p|²/m is under 0.01 eV. The first transition at that point whose mean Kane energy is 1 eV or more lies 2.58 eV higher.", "Some polarisation reaches 1 per μm at 1.96 eV, and at 2.19 eV all of them do, a spread of 0.23 eV. The first polarisation lies at 59° from c and the last at 25° from a, 88° apart.", "Up to 9 eV, the mean ε₂, smoothed by 0.1 eV, has a peak of 6.8 at 5.2 eV.", "Light of 589 nm lies above the direct gap, so the index there is the real part of a complex one, which we haven't tested and which can change fast with the wavelength. The mean index rises by 0.1863 from 656 to 486 nm, for an Abbe number of 11.4, which doesn't count, since the crystal absorbs at or near those wavelengths.", "Sunlight (AM1.5G) offers 35.2 mA/cm² above the band gap of 1.33 eV, of which a film 500 nm thick on a mirror, with no reflection at its front, absorbs 15.3 by direct transitions. With only the radiative loss of a perfect absorber with that gap, a film's efficiency would be 14.2%. With so indirect a gap a real film also absorbs with a phonon's help, as silicon does, and could be far more efficient.", "In hindsight, the test on AgO probably shows no error of HSE06's.", "The remaining notes are on the crystal's structure and ground state.", "In our tests on compounds of Rh, Ir, Pd, Pt or Au with oxygen or a halogen, so narrow a gap in r²SCAN was typically 45 to 65% narrower than HSE06's, which may itself be too wide."]}, "run_times": {"this_property": ["HSE06 single point with band energies (8 atoms, 140 k-points, bands at 5 k-points): 13 s on 16 vCPUs (AMD EPYC).", "r²SCAN single point with independent-particle optics (8 atoms, 288 k-points, 144-point k-mesh for the optics, 77 bands, k·p interpolation between the k-points): 32 s on 4 vCPUs (AMD EPYC).", "r²SCAN single point with independent-particle optics (8 atoms, 288 k-points, 1 k-point for the optics, 12 empty bands): 17 s on 4 vCPUs (AMD EPYC).", "Together these used 6.7 vCPU-minutes."]}}